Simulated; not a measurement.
{"formula": "ZnBeTe2", "space_group": "R3m", "property": "Raman spectrum", "method": {"name": "harmonic modes at Γ, from force constants by displacements in r²SCAN+rVV10, and Born charges and Raman tensors by perturbation theory in r²SCAN, with Placzek's formula for a powder's areas at 532 nm and 300 K, off resonance", "program": "The DFT code, with our own scripts for the modes, their symmetries and their areas", "known_error": "In our tests on 40 insulators, half of 110 measured Raman lines were met within 1.4%, and nine in ten within 7%; the line of largest area was the one that is measured strongest in 8 of 10 crystals (whose spectra we took from memory), and no efficiency was set against a measured one."}, "notes": ["Strongest means of largest area. Widths aren't calculated, and a narrow line may stand taller.", "Only a few kinds of bond are examined in naming a mode's motion, so it may also stretch others.", "Stability away from Γ wasn't calculated.", "The values leave out spin–orbit coupling.", "The remaining notes are on the crystal's structure and ground state.", "The gap in r²SCAN+rVV10 is typically 20 to 30% too narrow, by our tests.", "With spin–orbit coupling a gap in r²SCAN+rVV10 is usually too narrow, so it needn't be nearer the real one than the gap without."], "caution": "Some of these results are doubtful; see the notes after them.", "structure": {"cell": {"a": 4.146, "c": 20.369}, "sites": [["Zn", "3a", 0, 0, 0], ["Be", "3a", 0, 0, 0.4988], ["Te", "3a", 0, 0, 0.1286], ["Te", "3a", 0, 0, 0.6184]], "relaxed_in": "r²SCAN+rVV10", "starting_structure": "a calculated one from the Alexandria database"}, "values": {"lines_allowed_by_symmetry": 6, "strongest_line_cm-1": 152, "strongest_line_percent_of_area": 34, "strongest_line_efficiency_1e-9_per_cm_per_sr": 410, "total_efficiency_1e-9_per_cm_per_sr": 1200, "lines": [{"frequency_cm-1": 55, "symmetry": "E", "area_percent_of_strongest": 95, "kinetic_energy_and_motion": "Te 80%, Zn 17%"}, {"frequency_cm-1": 152, "symmetry": "A1", "area_percent_of_strongest": 100, "kinetic_energy_and_motion": "Te 96%"}, {"frequency_cm-1": 194, "symmetry": "A1", "area_percent_of_strongest": 3, "kinetic_energy_and_motion": "Zn 76%, Te 24%; stretches Zn–Te"}, {"frequency_cm-1": 196, "symmetry": "E", "area_percent_of_strongest": 2, "kinetic_energy_and_motion": "Zn 63%, Te 37%; stretches Zn–Te"}, {"frequency_cm-1": 397, "symmetry": "E", "area_percent_of_strongest": 71, "kinetic_energy_and_motion": "Be 94%; stretches Be–Te"}, {"frequency_cm-1": 463, "symmetry": "A1", "area_percent_of_strongest": 27, "kinetic_energy_and_motion": "Be 97%; stretches Be–Te"}], "optical_modes_by_where_symmetry_allows_them": {"Raman and infrared": "3A1 + 3E"}, "mean_electronic_permittivity": 7.34}, "ground_state": {"method": "r²SCAN+rVV10", "program": "dft", "energy_above_hull_meV_per_atom": 28, "magnetic_order": "none"}, "notes_on_the_results": {"notes": ["The line at 55 cm⁻¹ is 95% as strong as the strongest, so a small error could make them change places.", "In the vibration at 152 cm⁻¹, with the largest move of an atom taken as 0.1 Å, the first-order changes of length include +0.03 to +0.08 Å for Be–Te (2.44 to 2.51 Å long, and changing most at 2.44) and −0.05 Å for Zn–Te (2.59 to 2.62 Å long).", "For the three strongest lines, the sites with at least 15% of the kinetic energy are: Te2 (57%) and Te1 (39%) in the A1 line at 152 cm⁻¹; Te1 (55%), Te2 (25%) and Zn (17%) in the E line at 55 cm⁻¹; Be (94%) in the E line at 397 cm⁻¹. An element's sites are numbered in the structure's order.", "With a least direct gap of only 2.55 eV in r²SCAN+rVV10, the Raman strengths are rough, and in our test a gap of 1.2 eV gave ZnO the wrong strongest line. They grow fast as a gap narrows, so any error in the gap shows in them, and a laser of 2.33 eV that is near the real gap, or above it, gives other strengths, by resonance.", "Polar modes are given at their transverse frequencies, with only the Raman area that is scattered within about 15 cm⁻¹ of those. Their longitudinal and oblique waves scatter at other frequencies, up to 483 cm⁻¹, and are left out of the lines, the total and the shares."]}, "run_times": {"this_property": ["r²SCAN+rVV10 finite-difference Γ-point phonons with their ground state (4 atoms, 196 k-points): 24 s on 16 vCPUs (Intel Xeon).", "r²SCAN DFPT permittivity and Born charges with their ground state (4 atoms, 196 k-points, further k-points of its own for the field's response): 33 s on 4 vCPUs (Intel Xeon).", "r²SCAN DFPT Raman tensors and χ⁽²⁾ with their ground state (4 atoms, 6×6×6 k-mesh, 12×12×12 k-mesh for the density and further k-points of its own for the field's response): 2.4 min on 16 vCPUs (Intel Xeon).", "Together these used 46 vCPU-minutes."]}}